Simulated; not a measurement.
{"property": "capture of carriers at a defect's level", "host": "4H-SiC", "formula": "SiC", "space_group": "P6_3mc", "defect": "Mo on a site of Si", "symbol": "Mo_Si", "level": "(0/-1)", "lies_on": "the quasi-cubic site of Si", "series": ["Capture at the levels of Mo_Si in 4H-SiC", "Capture at the (0/-1) level of Mo_Si in 4H-SiC, alone and with a neighbouring defect", "Capture at the (0/-1) level of defects on a site of Si in 4H-SiC", "Capture at the (0/-1) level of Mo on a group-IV site, in several hosts"], "method": "Every value is calculated by DFT, and not measured, in our plane-wave PAW DFT code. Each is under its method's name: the screened hybrid HSE06; DD-r²SCAN, which is r²SCAN with a share of 1/ε∞ = 0.151 of unscreened exact exchange; the middle-range hybrid HISS; or plain r²SCAN, whose gap is too narrow. The cell has 160 sites, on r²SCAN's lattice, with a shifted 2×2×2 k-mesh and smooth cutoffs centred on 390 eV (HSE06 and HISS) and 450 eV (DD-r²SCAN and r²SCAN). Each charge's start came from a search of many sites, shapes and spins in r²SCAN and HSE06. HSE06 relaxed those starts. To find two states that a downhill path joins, one charge's structure is then given the other charge and relaxed. Each method relaxed both states at those spins, and followed each along the line through the minima, with closed shells kept unpolarised. Lower electronic states were searched for at both minima's structures, and not at the other points. The points take a looser SCF tolerance than the default, which moved a test's energy by under 0.2 meV. Where the carrier leaves its orbital on the defect, the difference of the two curves is extended as a straight line. Levels have Kumagai and Oba's correction (Phys. Rev. B 89, 195205), and count from that method's own band edges. The ions beyond the cell are added, as a second vibration that a point charge displaces, to the relaxation energies, Huang–Rhys factors, light, barriers and cross-sections. Cross-sections follow Alkauskas, Yan and Van de Walle (Phys. Rev. B 90, 075202), on each method's anharmonic curves. All take HSE06's electron–phonon coupling with the bands within 26 meV of the edge, uncorrected for the cell's charge, and a point charge's Sommerfeld factor at HSE06's harmonic mean mass. That analysis is by our own code. There is no spin–orbit coupling, dispersion term, vibrational entropy or narrowing of the gap by vibrations.", "lab_check": {"result": "This kind missed most of the marks that were set before it was compared with measurements. Only its levels passed. The figures are HSE06's, mostly for Si, Ge and GaN, and no gate oxide or silicon nitride was checked.", "levels": "Passed in HSE06 and DD-r²SCAN, and missed in the other two. 55 of 57 were found, and missed by 0.13 eV on average (10% of the gap), and by up to 0.67. DD-r²SCAN's missed by 0.13, HISS's by 0.18 and r²SCAN's by 0.28. Differences within a host missed by 0.14 eV, which is 90% of their mean size, though those over 0.2 eV had the right sign in 93% of pairs. The only three in oxides (Ga₂O₃ and ZnO) were all about 0.4 eV too shallow (34 to 71% of their depth). HSE06's gaps of GaN and AlN are 8% too narrow, and the other hybrids' 5 to 16% too wide. Oxides' gaps may be further off.", "relaxation_energies": "Missed. 20 were too large by 0.17 eV on average (53% of the measured mean), as an offset and not a factor, and the other hybrids' were larger still. In GaN about 0.07 eV of that comes from how the measured ones are defined. Changes within a host were good to 28%, and those over 0.1 eV had the right sign in 96% of pairs. Ten phonon energies were 37% too low, largely as they leave out the ions beyond the cell.", "light": "Missed. All 16 energies were too low, by 0.45 eV on average (17%; DD-r²SCAN's missed by 12% and HISS's by 11%) and by up to 1.3 in ZnO, though changes over 0.2 eV within a host all had the right sign. Ten widths in GaN were within 11% on average, but their order was unreliable.", "cross_sections": "Missed badly. 30 of 44 got a value. The 16 that release under three times their relaxation energy were off by a median factor of 10, and by up to 10⁵. The other 14 were off by a median factor of about 6,000, and by up to 10¹⁰ or more, nearly all too low, as were all 7 at attractive centres.", "barriers": "Missed. The cross-sections' own had a value for only 11, which missed by 0.02 eV on average, or as much as their size. Of the 16 classical barriers on the curves, 8 were under 0.1 eV, and the rest were 0.12 to 2.3 eV. So a high barrier or a small cross-section here doesn't show that the real capture is slow."}, "known_error": "A random sample, of 69 levels of 25 defects, was repeated in HSE06 in a cell about twice as large, at one k-point. In gaps over 2 eV the levels moved by 0.3% of the gap on average, the relaxation energies by 1.5% of their mean and the barriers by 5% of theirs. In narrower gaps those were 1.3%, 7% and 27%, the last mostly in a few cases. Cross-sections typically moved under twofold, but at worst by over 10⁵ (in Ge). By the later, fuller set of those repeats, about one in nine distances between the minima, and one in seven Huang–Rhys factors, moved by 10% or more. Searching 26 crossings in all coordinates changed their barriers by about 20% of their mean, and lowered 5 by over 0.1 eV. In a small cell, VASP's HSE06 repeated 172 sums of the two relaxation energies to 0.3% of their mean in the wider gaps, and to 0.5% in the narrower. In one more it ended in another electronic state, and was 55% higher. A barrier that rests on an extended curve is rough. Searching 47 defects again, with three times the random moves, found a state that was over 0.1 eV lower at 5 of their 154 stable charges (3%), all in oxides.", "definitions": "Q is the mass-weighted distance along the straight line from the higher charge's minimum (x = 0) to the lower's (x = 1). A charge's relaxation energy is its energy at the other's structure above its own minimum. Its phonon energy is from the cell's curvature along Q about that minimum, and its Huang–Rhys factor counts the phonons in its relaxation. A barrier on the curves is the least classical energy at which the two states meet, with the carrier at its band's edge. Tunnelling or a crossing off the line can make a real activation energy far lower, and a repulsive centre's field adds to it. Marcus's is (released − λ)²/4λ, for the mean relaxation energy λ, where the two are within twofold. A capture is inverted if it releases more than the final charge's relaxation energy. Light's energies are vertical ones, between the level and that band's edge. They're given where they lie in the gap and both charges keep the carrier on the defect, and don't show that it glows. A width is at half height, for a Gaussian. It takes one vibration along the line for all those in the cell, and so is narrower than they would give wherever soft and stiff ones both take part. A cross-section is for direct capture by many phonons alone, into one final structure, and is the coefficient over √(3kT/m), with the density-of-states mass. It leaves out capture through excited or hydrogen-like states, other vibrations, Auger capture and light, so a real one can be far larger. The carrier is taken to be in its band, though many oxides trap holes by themselves. A host's atom between the sites, with an empty site beside it, has sometimes just swung aside by about 1 Å, with its bonds whole. A small v is a vacancy.", "notes_with_values_in_HSE06_unless_they_name_another_method": ["Some of these results are doubtful; see the notes after them."], "band_gap_eV": {"HSE06": 3.14, "DD-r²SCAN": 3.5, "HISS": 3.68, "r²SCAN": 2.61}, "level_above_valence_band_eV": {"HSE06": 3.07, "DD-r²SCAN": 3.25, "HISS": 3.4, "r²SCAN": 2.71}, "distance_between_the_minima_u½Å": {"HSE06": 0.62, "DD-r²SCAN": 0.79, "HISS": 0.65, "r²SCAN": 0.67}, "longest_move_of_an_atom_Å": {"HSE06": 0.04, "DD-r²SCAN": 0.06, "HISS": 0.05, "r²SCAN": 0.04}, "part_of_each_relaxation_energy_from_ions_beyond_the_cell_eV": 0.09, "states": [{"charge": 0, "net_spin_μB": 2, "structure_in_HSE06": "One Mo lies on a 4-fold site of Si, with 4 C at 2.02 to 2.07 Å.", "relaxation_energy_eV": {"HSE06": 0.29, "DD-r²SCAN": 0.34, "HISS": 0.35, "r²SCAN": 0.27}, "phonon_energy_meV": {"HSE06": 67, "DD-r²SCAN": 58, "HISS": 72, "r²SCAN": 59}, "Huang_Rhys_factor": {"HSE06": 3.8, "DD-r²SCAN": 5.0, "HISS": 4.3, "r²SCAN": 3.8}}, {"charge": -1, "net_spin_μB": 3, "structure_in_HSE06": "One Mo lies on a 4-fold site of Si, with 4 C at 2.06 to 2.09 Å.", "relaxation_energy_eV": {"HSE06": 0.26, "DD-r²SCAN": 0.28, "HISS": 0.31, "r²SCAN": 0.2}, "phonon_energy_meV": {"HSE06": 61, "DD-r²SCAN": 52, "HISS": 67, "r²SCAN": 50}, "Huang_Rhys_factor": {"HSE06": 3.5, "DD-r²SCAN": 4.5, "HISS": 4.1, "r²SCAN": 2.9}}], "electron_capture": {"reaction": "Mo_Si(0) + e⁻ → Mo_Si(-1)", "centre": "neutral", "energy_released_eV": {"HSE06": 0.07, "DD-r²SCAN": 0.25, "HISS": 0.28, "r²SCAN": -0.1}, "barrier_on_the_curves_eV": {"HSE06": 0.04, "DD-r²SCAN": 0.0, "HISS": 0.0}, "Marcus's_barrier_eV": {"HSE06": 0.04, "DD-r²SCAN": 0.0, "HISS": 0.0, "r²SCAN": 0.12}, "absorbed_light_that_frees_the_carrier_eV": {"HSE06": 0.36, "DD-r²SCAN": 0.59, "HISS": 0.63, "r²SCAN": 0.17}, "doubts_on_the_cross_section": "With the coupling at Mo_Si(0) instead, HSE06 gives 8.8e-17 cm².", "direct_multiphonon_cross_section_at_300_K_cm²": {"HSE06": 1.8e-15, "DD-r²SCAN": 1e-14, "HISS": 5.9e-15, "r²SCAN": 2e-17}, "its_range_among_the_hybrids_in_decades": 0.7, "in_HSE06": {"coupling_eV_per_u½Å": 0.086, "coupling_taken_at": "Mo_Si(-1)", "Sommerfeld_factor_at_300_K": 1.0, "coefficient_at_300_K_cm³_per_s": 3.5e-08, "cross_section_cm²": {"150 K": 2.6e-15, "450 K": 1.4e-15}, "its_activation_energy_near_300_K_eV": -0.02}}, "hole_capture": {"reaction": "Mo_Si(-1) + h⁺ → Mo_Si(0)", "centre": "attractive", "energy_released_eV": {"HSE06": 3.07, "DD-r²SCAN": 3.25, "HISS": 3.4, "r²SCAN": 2.71}, "barrier_on_the_curves_eV": {"HSE06": "over 2.5", "DD-r²SCAN": "over 2.5", "HISS": "over 2.5", "r²SCAN": "over 2.5"}, "Marcus's_barrier_eV": {"HSE06": "over 2.5", "DD-r²SCAN": "over 2.5", "HISS": "over 2.5", "r²SCAN": "over 2.5"}, "emitted_light_eV": {"HSE06": 2.78, "DD-r²SCAN": 2.91, "HISS": 3.05, "r²SCAN": 2.44}, "its_width_at_0_K_eV": {"HSE06": 0.37, "DD-r²SCAN": 0.38, "HISS": 0.41, "r²SCAN": 0.36}, "doubts_on_the_cross_section": "In HSE06 the capture releases over three times its relaxation energy, where one vibration gives far too little, and other routes usually take over. An attractive centre often captures much faster through its hydrogen-like states.", "direct_multiphonon_cross_section_at_300_K_cm²": {"HSE06": "under 1e-24", "DD-r²SCAN": "under 1e-24", "HISS": "under 1e-24", "r²SCAN": "under 1e-24"}, "in_HSE06": {"coupling_eV_per_u½Å": 0.0081, "coupling_taken_at": "Mo_Si(0)", "Sommerfeld_factor_at_300_K": 13.0}}, "agreement_between_methods": {"the_level_lies": {"in the gap's upper half": "HSE06, DD-r²SCAN and HISS", "outside the gap": "r²SCAN"}, "the_lower_barrier_on_the_curves_is": {"the electron's": "HSE06, DD-r²SCAN, HISS and r²SCAN"}, "the_electron's_capture_is": {"not inverted": "HSE06, DD-r²SCAN, HISS and r²SCAN"}, "the_hole's_capture_is": {"inverted": "HSE06, DD-r²SCAN, HISS and r²SCAN"}, "range_of_λ_among_the_hybrids_as_percent_of_its_mean": 19}, "atoms_in_HSE06": {"orbital_that_takes_the_carrier": "By Löwdin's projections at x = 0.5 and one k-point, which can make like atoms differ, it has 33% on Mo1 (mostly d) and 10% on C3 (mostly p), and 7% on the half of the atoms that is furthest from the defect.", "bonds_and_near_distances_that_change_most_Å_from_0_to_-1": ["C3–Mo1 2.025 → 2.093", "C1–Mo1 2.023 → 2.056", "C2–Mo1 2.023 → 2.055", "Si3–C1 1.862 → 1.831", "Si2–C2 1.862 → 1.832", "C3–Si1 1.862 → 1.834"], "columns": "atom | place at x = 0, in Å from the defect's middle | move to x = 1, in Å | moments at x = 0 and 1, in μB | Bader charges likewise", "nearest_atoms": ["Mo1 | 0.00 0.00 0.00 | 0.02 0.01 0.03 | 1.50 1.88 | 1.50 1.36", "C1 | 1.68 -0.97 -0.58 | 0.03 -0.01 -0.02 | 0.03 0.06 | -2.52 -2.61", "C2 | 0.00 1.94 -0.58 | 0.00 0.03 -0.02 | 0.03 0.06 | -2.52 -2.60", "C3 | -1.68 -0.97 -0.58 | -0.03 -0.02 0.00 | 0.03 0.07 | -2.52 -2.66", "C4 | 0.00 0.00 2.07 | -0.02 -0.01 0.04 | 0.04 0.06 | -2.55 -2.62", "Si1 | -3.12 0.00 0.10 | 0.01 -0.01 0.00 | 0.02 0.04 | 2.86 2.87", "Si2 | 1.56 2.70 0.10 | -0.01 -0.03 0.00 | 0.02 0.07 | 2.86 2.86", "Si3 | 3.12 0.00 0.10 | -0.03 0.01 0.00 | 0.02 0.07 | 2.86 2.86", "Si4 | 1.55 0.89 2.63 | -0.01 -0.01 -0.03 | 0.02 0.07 | 2.85 2.84"]}, "curves_in_HSE06": {"columns": "x | Q in u½Å | the cell's energy in eV above its own minimum, of Mo_Si(0) | of Mo_Si(-1). Brackets mark a point that the curve leaves out, as one charge's electrons are changing their state there or before it, and a dash one that wasn't obtained.", "points": ["-3.45 | -2.15 | 2.608 | –", "-2.56 | -1.59 | 1.407 | –", "-1.69 | -1.05 | 0.606 | –", "-0.83 | -0.51 | 0.143 | (0.499)", "0.00 | 0.00 | 0.000 | 0.167", "0.25 | 0.16 | 0.013 | 0.096", "0.50 | 0.31 | 0.051 | 0.043", "0.75 | 0.47 | 0.114 | 0.011", "1.00 | 0.62 | 0.202 | 0.000", "1.90 | 1.18 | 0.719 | 0.142", "2.86 | 1.78 | 1.591 | 0.601", "3.83 | 2.38 | 2.808 | 1.399", "4.86 | 3.02 | 4.423 | 2.596"]}, "host_crystal": {"primitive_cell_Å": ["3.0779 0.0000 0.0000", "-1.5390 2.6655 0.0000", "0.0000 0.0000 10.0772"], "supercell_matrix": [[0, 4, 0], [2, -1, -1], [-5, -2, 0]], "nearest_image_Å": 12.3, "means_over_directions_in_r²SCAN": {"optical_permittivity": 6.64, "static_permittivity": 10.0, "mean_longitudinal_optical_phonon_meV": 121}, "masses_of_one_band_and_valley_in_HSE06": {"electron": {"density_of_states": 0.35, "harmonic_mean": 0.34}, "hole": {"density_of_states": 1.6, "harmonic_mean": 0.68}}}, "notes_on_the_results": {"notes_with_values_in_HSE06_unless_they_name_another_method": ["In the search for starts Mo_Si(-1) had another spin within 0.1 eV, so its spin is undecided.", "In r²SCAN the level lies outside the gap, so one of the two charges would give up its carrier to a band."]}, "run_times": ["HSE06 relaxation and search for lower electronic states in our DFT code, 3 runs (160 atoms): 22 to 40 s each on one H200.", "HSE06 in our DFT code: both charges' relaxations, the points of both curves, and the searches for lower electronic states (160 atoms): 234 s on one H200.", "HSE06 relaxation of the perfect supercell, and band edges in the primitive cell, in our DFT code (160 atoms): 12 s on one H200.", "HSE06 electron–phonon couplings with the band edges in our DFT code (160 atoms): 126 s on one H200.", "DD-r²SCAN in our DFT code: both charges' relaxations, the points of both curves, and the searches for lower electronic states (160 atoms): 277 s on one H200.", "DD-r²SCAN relaxation of the perfect supercell, and band edges in the primitive cell, in our DFT code (160 atoms): 13 s on one H200.", "HISS in our DFT code: both charges' relaxations, the points of both curves, and the searches for lower electronic states (160 atoms): 344 s on one H200.", "HISS relaxation of the perfect supercell, and band edges in the primitive cell, in our DFT code (160 atoms): 33 s on one H200.", "r²SCAN in our DFT code: both charges' relaxations, the points of both curves, and the searches for lower electronic states (160 atoms): 1,126 s on 32 vCPUs (AMD EPYC).", "r²SCAN relaxation of the perfect supercell, and band edges in the primitive cell, in our DFT code (160 atoms): 23 s on 32 vCPUs (AMD EPYC)."]}